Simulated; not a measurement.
{"series": "ZnO with 2 Li on cation sites and 2 X on cation sites, in a cell of 48 formula units, stress-free", "what_changes": "the element X", "about": "These values are gathered from the members' own records, and the series may have further members that aren't given here. A pair of members is compared in the methods that have both. The methods disagree on it if two put it in opposite orders, each by more than any stated margin, and it's otherwise too close to tell if one is within that margin. Signs are counted likewise. A percentage is null where the mean size is within the margin. Agreement between methods doesn't show that they're right.", "quantities": [{"quantity": "the rock salt phase's energy over the wurtzite phase's, in meV per formula unit", "methods_and_checks": ["DFT, from structures that the learned potential PET-MAD proposed. Each semilocal functional has its own relaxations, and any other method is a single point on those of r²SCAN+rVV10. Rock salt's cations are always quasi-random. The nearest checks against measurements follow, for r²SCAN+rVV10. The dopant's share past which rock salt is lower than wurtzite, against where it first appears in films: 33% off on 4 values (mark 25%). This missed our marks. It's 49% against 35 to 40% in AlScN, 37% against 58% in ZnMgO, and 19% against 30% in AlCrN."], "members": [{"member": "B", "r²SCAN+rVV10": 160.6, "r²SCAN": 203.8, "PBEsol": 223.5, "LDA": 222.4, "HSE06": 252.3}, {"member": "Al", "r²SCAN+rVV10": 131.0, "r²SCAN": 182.8, "PBEsol": 193.7, "LDA": 183.3, "HSE06": 236.0}, {"member": "Ga", "r²SCAN+rVV10": 132.4, "r²SCAN": 185.0, "PBEsol": 200.0, "LDA": 189.8, "HSE06": 241.1}, {"member": "In", "r²SCAN+rVV10": 116.4, "r²SCAN": 169.1, "PBEsol": 187.5, "LDA": 177.4, "HSE06": 225.6}, {"member": "Sc", "r²SCAN+rVV10": 103.0, "r²SCAN": 155.5, "PBEsol": 172.7, "LDA": 160.2, "HSE06": 209.9}, {"member": "Y", "r²SCAN+rVV10": 111.6, "r²SCAN": 163.3, "PBEsol": 176.7, "LDA": 165.8, "HSE06": 216.8}], "agreement": {"margin": 2.0, "all methods": {"on_each_member's_sign": {"agree": 6, "disagree": 0}, "on_each_pair's_order": {"agree": 14, "disagree": 0, "too_close_to_tell": 1}}, "r²SCAN against r²SCAN+rVV10": {"on_each_member's_sign": {"agree": 6, "disagree": 0}, "on_each_pair's_order": {"agree": 14, "disagree": 0, "too_close_to_tell": 1}, "mean_difference": 50.8, "mean_absolute_difference_as_percent_of_the_mean_size": 40.3, "mean_absolute_difference_in_changes_between_members_as_percent_of_their_mean_size": 13.9}, "PBEsol against r²SCAN+rVV10": {"on_each_member's_sign": {"agree": 6, "disagree": 0}, "on_each_pair's_order": {"agree": 14, "disagree": 0, "too_close_to_tell": 1}, "mean_difference": 66.5, "mean_absolute_difference_as_percent_of_the_mean_size": 52.9, "mean_absolute_difference_in_changes_between_members_as_percent_of_their_mean_size": 17.8}, "LDA against r²SCAN+rVV10": {"on_each_member's_sign": {"agree": 6, "disagree": 0}, "on_each_pair's_order": {"agree": 14, "disagree": 0, "too_close_to_tell": 1}, "mean_difference": 57.3, "mean_absolute_difference_as_percent_of_the_mean_size": 45.5, "mean_absolute_difference_in_changes_between_members_as_percent_of_their_mean_size": 18.7}, "HSE06 against r²SCAN+rVV10": {"on_each_member's_sign": {"agree": 6, "disagree": 0}, "on_each_pair's_order": {"agree": 14, "disagree": 0, "too_close_to_tell": 1}, "mean_difference": 104.0, "mean_absolute_difference_as_percent_of_the_mean_size": 83.0, "mean_absolute_difference_in_changes_between_members_as_percent_of_their_mean_size": 27.5}}}, {"quantity": "the wurtzite phase's gap, in eV", "methods_and_checks": ["DFT, from structures that the learned potential PET-MAD proposed. Each semilocal functional has its own relaxations, and any other method is a single point on those of r²SCAN+rVV10. The gap counts a defect's level. The nearest checks against measurements follow. The HSE06 gap, against AlScN, AlBN, AlYN and ZnMgO films: 12% off on 13 values (mark 10%); the changes are 39% off; 7 of 8 go the right way. This missed our marks."], "members": [{"member": "B", "r²SCAN+rVV10": 1.26, "r²SCAN": 1.31, "PBEsol": 0.8, "LDA": 0.88, "HSE06": 2.59}, {"member": "Al", "r²SCAN+rVV10": 1.29, "r²SCAN": 1.34, "PBEsol": 0.81, "LDA": 0.9, "HSE06": 2.61}, {"member": "Ga", "r²SCAN+rVV10": 1.22, "r²SCAN": 1.26, "PBEsol": 0.74, "LDA": 0.82, "HSE06": 2.54}, {"member": "In", "r²SCAN+rVV10": 1.1, "r²SCAN": 1.15, "PBEsol": 0.64, "LDA": 0.71, "HSE06": 2.4}, {"member": "Sc", "r²SCAN+rVV10": 1.37, "r²SCAN": 1.42, "PBEsol": 0.9, "LDA": 0.98, "HSE06": 2.69}, {"member": "Y", "r²SCAN+rVV10": 1.36, "r²SCAN": 1.4, "PBEsol": 0.89, "LDA": 0.97, "HSE06": 2.68}], "agreement": {"margin": 0.03, "all methods": {"on_each_member's_sign": {"agree": 6, "disagree": 0}, "on_each_pair's_order": {"agree": 13, "disagree": 0, "too_close_to_tell": 2}}, "r²SCAN against r²SCAN+rVV10": {"on_each_member's_sign": {"agree": 6, "disagree": 0}, "on_each_pair's_order": {"agree": 13, "disagree": 0, "too_close_to_tell": 2}, "mean_difference": 0.0467, "mean_absolute_difference_as_percent_of_the_mean_size": 3.7, "mean_absolute_difference_in_changes_between_members_as_percent_of_their_mean_size": 4.4}, "PBEsol against r²SCAN+rVV10": {"on_each_member's_sign": {"agree": 6, "disagree": 0}, "on_each_pair's_order": {"agree": 13, "disagree": 0, "too_close_to_tell": 2}, "mean_difference": -0.47, "mean_absolute_difference_as_percent_of_the_mean_size": 37.1, "mean_absolute_difference_in_changes_between_members_as_percent_of_their_mean_size": 8.9}, "LDA against r²SCAN+rVV10": {"on_each_member's_sign": {"agree": 6, "disagree": 0}, "on_each_pair's_order": {"agree": 13, "disagree": 0, "too_close_to_tell": 2}, "mean_difference": -0.39, "mean_absolute_difference_as_percent_of_the_mean_size": 30.8, "mean_absolute_difference_in_changes_between_members_as_percent_of_their_mean_size": 5.6}, "HSE06 against r²SCAN+rVV10": {"on_each_member's_sign": {"agree": 6, "disagree": 0}, "on_each_pair's_order": {"agree": 13, "disagree": 0, "too_close_to_tell": 2}, "mean_difference": 1.32, "mean_absolute_difference_as_percent_of_the_mean_size": 104.1, "mean_absolute_difference_in_changes_between_members_as_percent_of_their_mean_size": 8.3}}}, {"quantity": "the barrier to uniform reversal by the layered hexagonal structure, in meV per formula unit", "methods_and_checks": ["DFT, from structures that the learned potential PET-MAD proposed. Each semilocal functional has its own relaxations, and any other method is a single point on those of r²SCAN+rVV10. A barrier is its top over the starting state, so it leaves out the larger climb from any lower structure on the way. Barriers have no measured values. The nearest checks against measurements follow, for r²SCAN+rVV10. The steepest slope of a uniform reversal's energy against its polarisation, in stress-free cells, against alloy films' coercive fields: 4.0 times as large on 9 values (mark 50%). This missed our marks. In clamped AlScN it's 6 times. Films switch by nuclei and moving walls. That slope's relative changes, against those of coercive fields: the changes are 39% off; 12 of 14 go the right way. This met our marks."], "members": [{"member": "B", "r²SCAN+rVV10": 120.7, "r²SCAN": 126.8, "PBEsol": 132.5, "LDA": 139.3, "HSE06": 136.1}, {"member": "Al", "r²SCAN+rVV10": 96.8, "r²SCAN": 107.6, "PBEsol": 107.7, "LDA": 108.4, "HSE06": 118.7}, {"member": "Ga", "r²SCAN+rVV10": 96.6, "r²SCAN": 107.6, "PBEsol": 109.5, "LDA": 110.6, "HSE06": 119.6}, {"member": "In", "r²SCAN+rVV10": 88.1, "r²SCAN": 98.7, "PBEsol": 102.4, "LDA": 103.8, "HSE06": 110.3}, {"member": "Sc", "r²SCAN+rVV10": 80.0, "r²SCAN": 90.8, "PBEsol": 94.1, "LDA": 94.2, "HSE06": 101.9}, {"member": "Y", "r²SCAN+rVV10": 86.9, "r²SCAN": 96.8, "PBEsol": 98.3, "LDA": 99.8, "HSE06": 106.5}], "agreement": {"margin": 2.0, "all methods": {"on_each_member's_sign": {"agree": 6, "disagree": 0}, "on_each_pair's_order": {"agree": 13, "disagree": 0, "too_close_to_tell": 2}}, "r²SCAN against r²SCAN+rVV10": {"on_each_member's_sign": {"agree": 6, "disagree": 0}, "on_each_pair's_order": {"agree": 13, "disagree": 0, "too_close_to_tell": 2}, "mean_difference": 9.87, "mean_absolute_difference_as_percent_of_the_mean_size": 10.4, "mean_absolute_difference_in_changes_between_members_as_percent_of_their_mean_size": 11.3}, "PBEsol against r²SCAN+rVV10": {"on_each_member's_sign": {"agree": 6, "disagree": 0}, "on_each_pair's_order": {"agree": 13, "disagree": 0, "too_close_to_tell": 2}, "mean_difference": 12.6, "mean_absolute_difference_as_percent_of_the_mean_size": 13.2, "mean_absolute_difference_in_changes_between_members_as_percent_of_their_mean_size": 10.8}, "LDA against r²SCAN+rVV10": {"on_each_member's_sign": {"agree": 6, "disagree": 0}, "on_each_pair's_order": {"agree": 13, "disagree": 0, "too_close_to_tell": 2}, "mean_difference": 14.5, "mean_absolute_difference_as_percent_of_the_mean_size": 15.3, "mean_absolute_difference_in_changes_between_members_as_percent_of_their_mean_size": 18.0}, "HSE06 against r²SCAN+rVV10": {"on_each_member's_sign": {"agree": 6, "disagree": 0}, "on_each_pair's_order": {"agree": 13, "disagree": 0, "too_close_to_tell": 2}, "mean_difference": 20.7, "mean_absolute_difference_as_percent_of_the_mean_size": 21.8, "mean_absolute_difference_in_changes_between_members_as_percent_of_their_mean_size": 18.9}}}, {"quantity": "the barrier on the lowest free path found, in meV per formula unit", "methods_and_checks": ["DFT, from structures that the learned potential PET-MAD proposed. Each semilocal functional has its own relaxations, and any other method is a single point on those of r²SCAN+rVV10. A barrier is its top over the starting state, so it leaves out the larger climb from any lower structure on the way. On a free path the rows of atoms needn't reverse in step, so its barrier depends on the cell's size. The main method is r²SCAN+rVV10. The other methods have only the saddle that is highest in the main one. Barriers have no measured values. The nearest checks against measurements follow, for r²SCAN+rVV10. The steepest slope of a uniform reversal's energy against its polarisation, in stress-free cells, against alloy films' coercive fields: 4.0 times as large on 9 values (mark 50%). This missed our marks. In clamped AlScN it's 6 times. Films switch by nuclei and moving walls. That slope's relative changes, against those of coercive fields: the changes are 39% off; 12 of 14 go the right way. This met our marks."], "members": [{"member": "B", "r²SCAN+rVV10": 61.5, "r²SCAN": 57.0, "PBEsol": 55.3, "LDA": 62.0, "HSE06": 51.2}, {"member": "Al", "r²SCAN+rVV10": 61.3, "r²SCAN": 56.1, "PBEsol": 54.0, "LDA": 61.2, "HSE06": 49.5}, {"member": "Ga", "r²SCAN+rVV10": 62.1, "r²SCAN": 57.2, "PBEsol": 55.4, "LDA": 62.4, "HSE06": 51.0}, {"member": "In", "r²SCAN+rVV10": 61.5, "r²SCAN": 56.4, "PBEsol": 54.7, "LDA": 61.5, "HSE06": 49.9}, {"member": "Sc", "r²SCAN+rVV10": 61.4, "r²SCAN": 56.5, "PBEsol": 54.7, "LDA": 61.8, "HSE06": 50.4}, {"member": "Y", "note": "Its own record lists a doubt. In PBEsol no saddle was found near the free path's top, so it has no value there.", "r²SCAN+rVV10": 55.1, "r²SCAN": 51.1, "LDA": 55.8, "HSE06": 46.3}], "agreement": {"margin": 2.0, "all methods": {"on_each_member's_sign": {"agree": 6, "disagree": 0}, "on_each_pair's_order": {"agree": 5, "disagree": 0, "too_close_to_tell": 10}}, "r²SCAN against r²SCAN+rVV10": {"on_each_member's_sign": {"agree": 6, "disagree": 0}, "on_each_pair's_order": {"agree": 5, "disagree": 0, "too_close_to_tell": 10}, "mean_difference": -4.77, "mean_absolute_difference_as_percent_of_the_mean_size": 7.9, "mean_absolute_difference_in_changes_between_members_as_percent_of_their_mean_size": 21.8}, "LDA against r²SCAN+rVV10": {"on_each_member's_sign": {"agree": 6, "disagree": 0}, "on_each_pair's_order": {"agree": 5, "disagree": 0, "too_close_to_tell": 10}, "mean_difference": 0.3, "mean_absolute_difference_as_percent_of_the_mean_size": 0.6, "mean_absolute_difference_in_changes_between_members_as_percent_of_their_mean_size": 15.7}, "HSE06 against r²SCAN+rVV10": {"on_each_member's_sign": {"agree": 6, "disagree": 0}, "on_each_pair's_order": {"agree": 5, "disagree": 0, "too_close_to_tell": 10}, "mean_difference": -10.8, "mean_absolute_difference_as_percent_of_the_mean_size": 17.8, "mean_absolute_difference_in_changes_between_members_as_percent_of_their_mean_size": 53.2}, "PBEsol against r²SCAN+rVV10": {"on_each_member's_sign": {"agree": 5, "disagree": 0}, "on_each_pair's_order": {"agree": 0, "disagree": 0, "too_close_to_tell": 10}, "mean_difference": -6.74, "mean_absolute_difference_as_percent_of_the_mean_size": 10.9, "mean_absolute_difference_in_changes_between_members_as_percent_of_their_mean_size": null}}}, {"quantity": "the polarisation that reverses by the layered hexagonal structure, in μC/cm²", "methods_and_checks": ["DFT, from structures that the learned potential PET-MAD proposed. Each semilocal functional has its own relaxations, and any other method is a single point on those of r²SCAN+rVV10. The nearest checks against measurements follow, for r²SCAN+rVV10. The polarisation, against the remanent one of AlScN, AlBN, AlYN, AlGdN, GaScN and ZnMgO films: 7% off on 15 values (mark 10%); the changes are 37% off; 6 of 6 go the right way. This met our marks."], "members": [{"member": "B", "r²SCAN+rVV10": 87.8, "r²SCAN": 87.2, "PBEsol": 88.0, "LDA": 90.7}, {"member": "Al", "r²SCAN+rVV10": 85.8, "r²SCAN": 85.3, "PBEsol": 86.0, "LDA": 88.6}, {"member": "Ga", "r²SCAN+rVV10": 85.5, "r²SCAN": 85.0, "PBEsol": 85.7, "LDA": 88.3}, {"member": "In", "r²SCAN+rVV10": 84.0, "r²SCAN": 83.5, "PBEsol": 84.3, "LDA": 86.8}, {"member": "Sc", "r²SCAN+rVV10": 83.8, "r²SCAN": 83.3, "PBEsol": 84.3, "LDA": 86.8}, {"member": "Y", "r²SCAN+rVV10": 81.5, "r²SCAN": 81.1, "PBEsol": 82.1, "LDA": 84.5}], "agreement": {"margin": 0.3, "all methods": {"on_each_member's_sign": {"agree": 6, "disagree": 0}, "on_each_pair's_order": {"agree": 13, "disagree": 0, "too_close_to_tell": 2}}, "r²SCAN against r²SCAN+rVV10": {"on_each_member's_sign": {"agree": 6, "disagree": 0}, "on_each_pair's_order": {"agree": 13, "disagree": 0, "too_close_to_tell": 2}, "mean_difference": -0.5, "mean_absolute_difference_as_percent_of_the_mean_size": 0.6, "mean_absolute_difference_in_changes_between_members_as_percent_of_their_mean_size": 2.6}, "PBEsol against r²SCAN+rVV10": {"on_each_member's_sign": {"agree": 6, "disagree": 0}, "on_each_pair's_order": {"agree": 13, "disagree": 0, "too_close_to_tell": 2}, "mean_difference": 0.333, "mean_absolute_difference_as_percent_of_the_mean_size": 0.4, "mean_absolute_difference_in_changes_between_members_as_percent_of_their_mean_size": 7.7}, "LDA against r²SCAN+rVV10": {"on_each_member's_sign": {"agree": 6, "disagree": 0}, "on_each_pair's_order": {"agree": 13, "disagree": 0, "too_close_to_tell": 2}, "mean_difference": 2.88, "mean_absolute_difference_as_percent_of_the_mean_size": 3.4, "mean_absolute_difference_in_changes_between_members_as_percent_of_their_mean_size": 4.4}}}]}